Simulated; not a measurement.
{"formula": "K2P2S6", "space_group": "Immm", "property": "relaxed structure and formation energy", "method": {"name": "r²SCAN+rVV10", "program": "dft"}, "notes": ["A learned potential took the relaxation's first steps, and DFT finished it. No distortion of lower symmetry was looked for, except any that an order of spins or orbitals brings, so the crystal may be unstable against one.", "The hull is built from a list of measured and predicted phases of these elements, in the same method. Most of those were relaxed by a learned potential and then loosely by DFT, which in a few left the potential's cell as it was.", "A label such as S1 counts that element's sites, in the structure's order.", "The formation energy is relative to bcc K, black P (measured enthalpies usually start from red P or else from white P, which lies higher) and orthorhombic S₈.", "The gap in r²SCAN+rVV10 is typically 20 to 30% too narrow, by our tests."], "structure": {"cell": {"a": 6.828, "b": 8.119, "c": 9.081}, "sites": [["K", "4g", 0, 0.2581, 0], ["P", "4i", 0, 0, 0.3383], ["S", "4h", 0, 0.1926, 0.5], ["S", "8m", 0.2478, 0, 0.2266]], "relaxed_in": "r²SCAN+rVV10", "before_relaxation": {"source": "a calculated one from the Open Quantum Materials Database", "space_group": "C2/m", "cell": {"a": 11.425, "b": 8.31, "c": 6.935, "beta": 126.15}, "sites": [["K", "4g", 0, 0.2433, 0], ["P", "4i", 0.1603, 0, 0.6689], ["S", "4h", 0, 0.1885, 0.5], ["S", "4i", 0.2591, 0, 0.0192], ["S", "4i", 0.2821, 0, 0.5526]]}}, "values": {"formation_energy_eV_per_atom": -0.796, "energy_above_hull_meV_per_atom": 0, "cohesive_energy_eV_per_atom": 3.54, "band_gap_eV": 1.89, "gap_is_direct": false, "least_direct_gap_eV": 1.91, "density_g_per_cm3": 2.19, "volume_Å3_per_atom": 25.17, "magnetic_order": "none", "dimensions_of_bonding": 3, "is_polar": false, "nearest_neighbours_Å": {"P–S": 1.97, "K–S": 3.39}, "neighbours": {"K": "10 S (4 at 3.39, 2 at 3.44 and 4 at 3.60 Å)", "P": "4 S (2 at 1.97 and 2 at 2.15 Å)", "S1": "2 P at 2.15 Å (86° apart) and 2 K at 3.44 Å", "S2": "1 P at 1.97 Å and 4 K (2 at 3.39 and 2 at 3.60 Å)"}, "shortest_distances_of_other_pairs_Å": {"K–P": 3.72, "K–K": 3.93}, "lowest_mixture_of_other_formulas": [{"formula": "P4S10", "space_group": "P-1", "share_of_atoms": 0.35, "formation_energy_eV_per_atom": -0.209, "structure_is_from": "the Materials Project"}, {"formula": "K2PS4", "space_group": "P2_1/c", "share_of_atoms": 0.35, "formation_energy_eV_per_atom": -0.973, "structure_is_by_analogy": true}, {"formula": "K4P2S6", "space_group": "P2_1/c", "share_of_atoms": 0.3, "formation_energy_eV_per_atom": -1.123, "structure_is_from": "the Materials Project"}], "energy_above_that_mixture_meV_per_atom": -46}, "notes_on_the_results": {"notes": ["The crystal's relaxation began in space group C2/m with 10 atoms in the primitive cell, and ended within 0.03 Å of the higher symmetry of space group Immm.", "Through its 4 S, P shares an edge with 1 P. That count leaves out K.", "Another structure of this formula, one built by analogy with a form of NaPS₃, in space group P2_1/m, is level with the crystal, and has nearly the same volume.", "The relaxed crystal is itself among the listed phases, one from the Materials Project, and the Materials Project or the COD lists a sample in that entry's space group, which needn't be the relaxed crystal's.", "No moments survive from a start with parallel spins.", "The band gap is indirect, from a point near k = (0, 0, 0.33) to the zone-boundary point k = (0, 0.5, 0.5). The least direct gap lies at the zone-boundary point k = (0, 0.5, 0.5). Here k is in the reciprocal axes of the conventional cell."], "on_the_method": {"known_error": "On compounds with a large volume per atom in our tests, it missed measured formation enthalpies by 0.06 eV per atom and volumes by 1.7% on average. Its competing phases and elements may have used any of our builds. Put on one zero, their energies agreed within 0.13 meV per atom in nine of ten, but about one magnetic run in fifty ended in another state."}}, "run_times": {"relaxation_and_ground_state": ["The learned potential PET-MAD, first guess at the structure, which DFT may not use (10 atoms): 12 s on 4 vCPUs (Intel Xeon).", "r²SCAN+rVV10 single point (10 atoms, 45 k-points, spin-polarised): 8 s on 4 vCPUs (Intel Xeon).", "r²SCAN+rVV10 relaxation, 2 runs (10 atoms): 5 s (144 k-points, 2 steps) and 14 s (45 k-points, 11 steps) on 16 vCPUs (Intel Xeon).", "r²SCAN+rVV10 single point with band energies (10 atoms, 45 k-points, bands at 69 k-points): 9 s on 16 vCPUs (Intel Xeon).", "r²SCAN+rVV10 single point with band energies (10 atoms, 45 k-points, bands at 21 k-points): 6 s on 4 vCPUs (Intel Xeon).", "Together these used 9.2 vCPU-minutes."]}}